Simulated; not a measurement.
{"material": "amorphous In₅₈Ge₂₃Mg₁₉ oxide", "nominal_atomic_percent": {"Ge": 9.13, "In": 23.02, "Mg": 7.54, "O": 60.32}, "how_its_cells_were_made": "The learned potential PET-MAD-S 1.6 cooled 6 melts of about 99 atoms (starting temperature 3500 to 3800 K) at 77 to 84 K/ps, with its pressure corrected to DFT's, to 45% of their starting temperature, and then to 300 K in a few ps. VASP, in r²SCAN+rVV10 without spin, then relaxed each glass's atoms and volume at 0 K. Springs kept the hot anions from pairing. So fast a quench leaves more disorder than a real glass has, and the composition may really crystallise or unmix.", "cell": "Number 1 of 6. One cell's values scatter about the glass's.", "atoms_in_the_cell": {"Ge": 9, "In": 24, "Mg": 8, "O": 62}, "structure": {"method": "A learned potential's quench, last relaxed in r²SCAN+rVV10 by our DFT code.", "cubic_cell_side_angstrom": 10.978, "positions_angstrom": {"Ge": [[5.14, 4.54, 9.25], [5.68, 7.53, 9.92], [7.12, 1.88, 9.75], [3.93, 1.62, 5.24], [1.98, 6.84, 6.68], [9.71, 2.53, 6.86], [1.96, 9.97, 5.48], [10.54, 5.73, 10.66], [8.45, 8.47, 7.53]], "In": [[7.36, 4.91, 0.84], [3.18, 6.98, 0.72], [3.92, 4.41, 2.63], [8.19, 10.65, 2.5], [8.18, 2.55, 3.75], [0.62, 8.83, 1.5], [3.28, 7.36, 4.09], [8.6, 5.69, 5.65], [5.63, 3.82, 5.9], [10.22, 0.56, 10.72], [5.31, 1.92, 1.7], [5.66, 7.07, 6.52], [9.82, 8.93, 4.75], [0.03, 8.32, 9.1], [3.02, 9.16, 9.01], [8.35, 8.23, 0.15], [0.45, 1.13, 3.6], [5.05, 10.13, 3.62], [7.32, 0.5, 6.1], [2.42, 0.8, 0.79], [0.76, 4.2, 4.9], [4.13, 1.5, 8.7], [6.52, 7.32, 3.26], [10.28, 3.31, 1.55]], "Mg": [[1.32, 5.58, 2.46], [2.25, 3.52, 10.79], [9.46, 6.49, 2.85], [8.31, 5.41, 8.81], [0.21, 4.56, 8.23], [1.08, 0.81, 8.22], [6.09, 10.04, 8.6], [5.43, 10.06, 0.47]], "O": [[8.53, 4.09, 2.46], [5.35, 8.24, 4.75], [4.42, 10.55, 9.46], [0.3, 2.58, 7.68], [3.87, 3.42, 9.48], [6.2, 1.04, 0.02], [7.84, 6.79, 1.68], [5.06, 8.11, 8.32], [2.35, 1.01, 4.92], [9.14, 10.09, 0.77], [3.1, 9.53, 4.2], [5.64, 5.01, 7.65], [7.15, 9.55, 7.05], [8.78, 1.91, 10.08], [6.73, 1.16, 3.0], [2.62, 5.06, 1.1], [10.19, 6.26, 8.87], [8.96, 8.82, 9.14], [0.9, 4.75, 10.04], [5.18, 0.35, 5.35], [8.4, 10.51, 4.57], [10.15, 2.64, 5.13], [7.72, 6.84, 7.32], [2.45, 5.23, 4.02], [9.07, 4.68, 10.61], [6.33, 1.16, 8.31], [9.99, 8.43, 6.74], [7.14, 6.5, 10.08], [0.86, 3.13, 3.08], [10.68, 5.44, 1.51], [8.97, 1.03, 7.27], [0.49, 2.15, 0.35], [4.56, 8.29, 0.11], [2.31, 10.39, 7.19], [1.88, 8.53, 10.71], [5.75, 3.97, 1.68], [10.41, 7.54, 0.1], [3.35, 2.57, 1.34], [9.56, 1.41, 2.58], [1.16, 5.29, 6.69], [3.63, 6.6, 6.13], [6.67, 9.1, 10.22], [6.66, 3.68, 9.79], [4.11, 2.45, 6.79], [4.63, 6.52, 2.61], [1.48, 8.08, 5.5], [7.29, 2.59, 5.61], [10.27, 5.56, 4.42], [4.52, 2.95, 4.21], [9.14, 4.23, 7.26], [0.28, 10.41, 9.33], [4.63, 5.98, 10.09], [2.33, 1.32, 9.7], [8.3, 7.38, 4.43], [4.23, 10.97, 1.77], [6.48, 9.34, 2.26], [0.98, 10.84, 1.89], [0.35, 10.45, 4.91], [1.94, 7.47, 2.39], [1.86, 7.58, 8.25], [10.08, 8.41, 2.8], [6.49, 5.53, 5.1]]}}, "density": {"method": "The volume that VASP's r²SCAN+rVV10 gave after the learned potential's quench.", "known_error": "It was 4% from the measured density (root mean square) in 45 oxide glasses and dense films.", "g_per_cm3": 5.77}, "thermal_conductivity": {"method": "Calculated by the harmonic theory of Allen and Feldman, in r²SCAN+rVV10 without spin, by our plane-wave PAW DFT code. That relaxed the cell's atoms again at its volume, to 0.003 eV/Å, and found its force constants by perturbation theory, at 500 eV and Γ. They were interpolated to 4×4×4 wavevectors, with the long-ranged forces of the Born charges. A mode's diffusivity sums its couplings to the others by the heat flux, and we gave that sum's delta function a Gaussian's standard deviation of 1.1 meV, which is four spacings of the lower half of the modes. The modes have Bose–Einstein statistics, and the structure is frozen at every temperature. Anharmonicity, the long free paths of sound waves, any electrons' heat and a film's interfaces are left out.", "known_error": "It usually reads low, and it failed its check on films. For about 55 bulk oxide glasses at room temperature, it gave a median 0.8 of the measured value, and 0.65 to 1.1 for eight in ten. About a quarter of those were measured as diffusivities, which we multiplied by our own heat capacities. For 19 oxide and nitride films the median was 0.8 too, but that range was 0.5 to 1.6, and it predicted the changes between one laboratory's films no better than assuming none. In–Zn and In–Ga–Zn oxides read 0.45 to 0.75, and no oxide of Hf or Zr could be checked. Other temperatures are nearly unchecked, and the cold values can be much lower still, as Si₃N₄'s was at 100 K.", "cautions": ["Some of these results are doubtful; see the notes after them."], "at_300_k_w_per_m_k": 0.766, "along_x_y_and_z_at_300_k_w_per_m_k": [0.738, 0.815, 0.745], "by_temperature_w_per_m_k": {"100 K": 0.44, "150 K": 0.572, "200 K": 0.662, "250 K": 0.724, "300 K": 0.766, "400 K": 0.817, "500 K": 0.845, "600 K": 0.861}, "notes_on_the_results": {"cautions": ["In this cell, some interpolated modes away from Γ are imaginary, and are left out."]}}, "dielectric_response": {"method": "Perturbation theory in r²SCAN+rVV10 by our DFT code, on a shifted 2×2×2 mesh, with the ions' part from the harmonic modes at Γ. One soft mode can dominate that part in a cell.", "known_error": "These weren't themselves checked against measurements. In 356 oxide cells both constants were a median 2% above those of a method in VASP, whose static constant erred by about 25% against measured oxides. That one was 1.6 to 1.8 times too high for five of nine films with much La or Zr, and only 0.4 to 0.6 of the four highest measured constants, those of Nb₂O₅, SrTa₂O₆, LaLuO₃ and a bismuth borate.", "electronic_dielectric_constant": 3.93, "static_dielectric_constant": 15.5, "mean_born_charges_e": {"Ge": 3.36, "In": 3.23, "Mg": 2.1, "O": -2.01}}, "run_times": ["r²SCAN+rVV10 relaxation, perturbation theory with a field and Allen–Feldman sums in our DFT code (103 atoms): 589 s on 16 vCPUs (AMD EPYC)."]}